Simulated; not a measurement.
{"formula": "Ba3FeNb2O9", "space_group": "C2/m", "property": "band gap and magnetic moments under pressure", "method": {"name": "r²SCAN+U (U = 2.5 eV on Fe), from cells of slightly less and more volume with the shape and atoms relaxed, at 0 K", "program": "dft", "known_error": "In our tests of r²SCAN on nine mostly stiff crystals without moments, the gap's dE/d ln V was on average 1.0 eV from the measured one and its dE/dP 7 meV per GPa, though a soft crystal's error per GPa can be many times that, and those tests say nothing of a magnet's slopes."}, "notes": ["The remaining notes are on the crystal's structure and ground state.", "In our tests on oxides, the gap in r²SCAN with a U missed measured ones by 0.5 eV on average, and was about as often too wide as too narrow.", "r²SCAN+U can choose the wrong magnetic order, or give one to a crystal that really has none.", "With a U, an order of the d orbitals can distort a crystal far more than it really does."], "caution": "Some of these results are doubtful; see the notes after them.", "values": {"gap_slope_with_pressure_meV_per_GPa": null, "gap_slope_with_log_volume_eV": null, "least_direct_gap_slope_with_log_volume_eV": null, "log_moment_slope_with_log_volume": null, "hydrostatic_bulk_modulus_GPa": null}, "structure": {"cell": {"a": 10.094, "b": 5.762, "c": 7.151, "beta": 90.28}, "sites": [["Ba", "2a", 0, 0, 0], ["Ba", "4i", 0.3346, 0, 0.6649], ["Fe", "2c", 0, 0, 0.5], ["Nb", "4i", 0.3333, 0, 0.176], ["O", "2b", 0, 0.5, 0], ["O", "4e", 0.25, 0.25, 0], ["O", "4i", 0.1746, 0, 0.3222], ["O", "8j", 0.0858, 0.2569, 0.6774]], "relaxed_in": "r²SCAN+U (U = 2.5 eV on Fe)", "starting_structure": "a calculated one, made by putting other elements into a structure from the Materials Project or the Crystallography Open Database and relaxing it with the learned potential PET-OMat"}, "ground_state": {"method": "r²SCAN+U", "program": "dft", "energy_above_hull_meV_per_atom": 0, "band_gap_eV": 1.48, "magnetic_order": "antiferromagnetic"}, "notes_on_the_results": {"notes": ["Under pressure the cell has a strain that costs next to nothing, so no slope is given.", "Its elastic constants didn't settle whether the structure is mechanically stable, and these results are for it with its symmetry kept.", "The remaining notes are on the crystal's structure and ground state.", "The crystal's structure is within 0.1 Å of space group P-3m1.", "The crystal's relaxation began in space group P-3m1 with 15 atoms in the primitive cell, and didn't keep that symmetry.", "The lowest calculated mixture of competing phases rests on the fitted energy of Fe, with which that metal's compounds are usually off by 0.1 eV for each of its atoms, and seldom by over 0.3. Alloys and other metal-rich compounds of Fe are left out in r²SCAN+U, and one of them might lower the mixture."]}, "run_times": {"this_property": ["r²SCAN+U relaxation in a fixed cell, 7 runs (30 atoms, 90 k-points, spin-polarised): from 92 s (4 steps) to 7.1 min (11 steps) on 16 vCPUs (AMD EPYC), summing to 30 min."]}}